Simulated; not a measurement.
{"formula": "SbSiSe3", "space_group": "R-3", "property": "spin–orbit splittings at the band edges", "method": {"name": "r²SCAN with spin–orbit coupling", "program": "dft", "known_error": "In our tests on 11 semiconductors with no atom heavier than tellurium, r²SCAN's split-off energies were typically 5% under the measured ones (in Carrier and Wei, arXiv:cond-mat/0403409), while its gaps are usually too narrow, and its spin splittings have had only one test against measurement (Sakano et al., arXiv:1205.3005)."}, "notes": ["The bands, and so the gap, were made self-consistent with spin–orbit coupling, with no atom moved.", "The crystal has an inversion, which with time reversal keeps every level twofold, so no band's spins are split.", "Coordinates of k are in the reciprocal axes of the conventional cell.", "The remaining notes are on the crystal's structure and ground state.", "Without spin–orbit coupling, a narrow gap in r²SCAN+rVV10 of a compound of Sb, Te, Hg or Tl can be too wide as well as too narrow."], "caution": "Some of these results are doubtful; see the notes after them.", "values": {"r²SCAN_gap_without_the_coupling_eV": 0.76, "r²SCAN_gap_with_the_coupling_eV": 0.67, "valence_top_at": "zone-boundary point k = (0, 0, 1.5)", "conduction_bottom_at": "zone-boundary point k = (0, 0, 1.5)", "valence_spin_splitting_meV": 0, "valence_spin_splitting_coefficient_α_eV_Å": 0, "conduction_spin_splitting_meV": 0, "conduction_spin_splitting_coefficient_α_eV_Å": 0}, "structure": {"cell": {"a": 6.701, "c": 20.375}, "sites": [["Sb", "6c", 0, 0, 0.1664], ["Si", "6c", 0, 0, 0.4439], ["Se", "18f", 0.0004, 0.3259, 0.5902]], "relaxed_in": "r²SCAN+rVV10", "starting_structure": "a guess, made by putting other elements into a known structure and scaling its cell"}, "ground_state": {"method": "r²SCAN+rVV10", "program": "dft", "energy_above_hull_meV_per_atom": 24, "magnetic_order": "none"}, "notes_on_the_results": {"notes": ["Without the coupling, the conduction edge at the zone-boundary point k = (0, 0, 1.5) has three levels within 1.04 eV. With it, the second pair of levels there lies 954 meV higher than the first, and the third 1.31 eV higher. The closest fit to one threefold level has a split-off energy of 585 meV. That doesn't count as a value, since levels so far apart may be unrelated, and fit by chance.", "Without the coupling, the valence edge isn't a threefold level that lies clear of the other bands, so it gets no split-off energy."]}, "run_times": {"this_property": ["r²SCAN single point, 2 runs (10 atoms): 3 s (50 k-points) and 9 s (196 k-points) on 4 vCPUs (AMD EPYC).", "r²SCAN single point with band energies (10 atoms, 98 k-points, bands at 90 k-points): 6 s on 16 vCPUs (AMD EPYC).", "r²SCAN single point with band energies (10 atoms, 98 k-points, bands at 26 k-points): 8 s on 4 vCPUs (AMD EPYC).", "r²SCAN+SOC single point with band energies (10 atoms, 4×4×4 k-mesh, with a search for the band edges): 2.7 min on 16 vCPUs (AMD EPYC).", "Together these used 46 vCPU-minutes."]}}